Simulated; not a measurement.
{"formula": "LaYCo2Si4", "space_group": "Amm2", "property": "Bader charges", "method": {"name": "r²SCAN, with Bader's analysis of the density", "program": "our DFT code", "known_error": "In our tests on over 100 crystals, our DFT code's and VASP's mean charges of an element differed by 0.01 e in the median, and by about 0.3 e at most, in perchlorates, where our DFT code's match a calculation with all the electrons."}, "notes": ["Sites are numbered by element in the order of the structure's list, and are given only where an element's atoms differ by 0.05 e or more.", "A Bader charge is not an oxidation state: in a salt it's usually smaller, and in an alloy it also counts how the atoms share the space.", "Our own script averages the atoms' charges, and gives any maximum of the density on a bond between two like atoms of a non-metal or metalloid to those atoms.", "Electrons between the atoms, as in an electride, count as an atom's unless the density has a maximum there.", "The remaining notes are on the crystal's structure and ground state.", "r²SCAN puts the magnetic metals Cr, Fe and Co too low in energy beside many of their compounds, so one that has been made can seem unstable, most of all where that element is among its competing phases."], "caution": "The crystal's structure or ground state is in some doubt; see the notes after the results.", "structure": {"cell": {"a": 4.024, "b": 4.126, "c": 16.39}, "sites": [["La", "2a", 0, 0, 0], ["Y", "2b", 0.5, 0, 0.2169], ["Co", "2a", 0, 0, 0.7878], ["Co", "2b", 0.5, 0, 0.4271], ["Si", "2a", 0, 0, 0.3545], ["Si", "2a", 0, 0, 0.6537], ["Si", "2b", 0.5, 0, 0.5681], ["Si", "2b", 0.5, 0, 0.8543]], "relaxed_in": "r²SCAN", "starting_structure": "a calculated one from the Open Quantum Materials Database"}, "values": {"mean_charges_e": {"La": 1.46, "Y": 1.71, "Co": -0.84, "Si": -0.37}, "charges_of_unlike_sites_e": {"Co1": -0.98, "Co2": -0.7, "Si1": -0.05, "Si2": -0.68, "Si3": -0.75, "Si4": -0.02}, "mean_basin_volumes_Å3": {"La": 20.0, "Y": 15.0, "Co": 14.8, "Si": 17.9}}, "ground_state": {"method": "r²SCAN", "program": "our DFT code", "energy_above_hull_meV_per_atom": 32, "magnetic_order": "antiferromagnetic", "kind_of_order_is_decided_in_this_method": false}, "notes_on_the_results": {"notes": ["The remaining notes are on the crystal's structure and ground state.", "The magnetic order is undecided, since the lowest states are too close to rank with confidence. DFT often gives a metal weak moments that the real one lacks, so this one's may not be real."]}, "run_times": {"this_property": ["Our DFT code, r²SCAN single point with Bader charges (16 atoms, 384 k-points, spin-polarised): 2.3 min on 16 vCPUs (AMD EPYC)."]}}